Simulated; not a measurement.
{"formula": "Mn3W(PO4)6", "space_group": "R3", "property": "band gap", "method": {"name": "HSE06, without phonons or spin–orbit coupling, but for the values that name the coupling", "program": "dft", "known_error": "In our tests on 44 magnetic insulators of 3d metals, HSE06 missed the measured gap, mostly an edge of absorption, by 0.7 eV on average, and was usually too wide."}, "notes": ["The least direct gap is taken within one spin.", "HSE06's band edges were sought on its k-mesh, at points where the ground state's bands lie at or near their edges, and where its own levels pointed to a narrower gap. So a place that symmetry doesn't fix is usually taken from those bands, and is only rough.", "Excitations within a partly filled d shell can absorb light far below this gap.", "That is with the moments along c, and is only an estimate, since a magnet's band edges may be other states in the two methods.", "Coordinates of k are in the reciprocal axes of the conventional cell.", "The remaining notes are on the crystal's structure and ground state.", "r²SCAN+U can choose the wrong magnetic order, or give one to a crystal that really has none."], "caution": "The crystal's structure or ground state is in some doubt; see the notes after the results.", "values": {"band_gap_eV": 3.22, "gap_type": "indirect, but nearly direct", "valence_top_at": "near k = (0.25, 0.25, 0)", "conduction_bottom_at": "zone-boundary point k = (0, 0.5, 1)", "least_direct_gap_eV": 3.23, "least_direct_gap_at": "near k = (0.32, −0.28, 0.48)", "band_gap_with_spin_orbit_eV": 3.22, "sizes_of_the_largest_moments_within_atomic_spheres_μB": {"Mn": 2.62}}, "structure": {"cell": {"a": 8.169, "c": 21.619}, "sites": [["Mn", "3a", 0, 0, 0], ["Mn", "3a", 0, 0, 0.2124], ["Mn", "3a", 0, 0, 0.5078], ["W", "3a", 0, 0, 0.7193], ["P", "9b", 0.0037, 0.291, 0.6057], ["P", "9b", 0.0099, 0.7302, 0.1107], ["O", "9b", -0.0149, 0.8045, 0.7693], ["O", "9b", 0.0845, 0.2202, 0.2617], ["O", "9b", 0.0854, 0.218, 0.556], ["O", "9b", 0.0125, 0.817, 0.0485], ["O", "9b", 0.1468, 0.4766, 0.3342], ["O", "9b", 0.1999, 0.7469, 0.8292], ["O", "9b", 0.1401, 0.5001, 0.6137], ["O", "9b", 0.2034, 0.7558, 0.1234]], "relaxed_in": "r²SCAN+U (U = 1.7 eV on Mn and 3 eV on W)", "starting_structure": "a calculated one from the Materials Project"}, "ground_state": {"method": "r²SCAN+U", "program": "dft", "energy_above_hull_meV_per_atom": 10, "band_gap_eV": 2.05, "band_gap_with_spin_orbit_eV": 2.05, "magnetic_order": "ferrimagnetic"}, "notes_on_the_results": {"notes": ["Both edges belong to the majority spin.", "Spin–orbit coupling doesn't change the gap in r²SCAN+U on this structure, and so is taken not to change HSE06's.", "The remaining notes are on the crystal's structure and ground state.", "The crystal's relaxation moved far from the starting structure."]}, "run_times": {"this_property": ["HSE06 single point with band energies (34 atoms, 16 k-points, bands at 4 k-points, spin-polarised): 78 s on 16 vCPUs (AMD EPYC)."]}}